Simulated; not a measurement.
{"formula": "Y2ScAlS6", "space_group": "R3", "property": "orbital make-up of the electronic states", "method": {"name": "r²SCAN, with Löwdin's projections of the states", "program": "our DFT code", "known_error": "In our tests on 61 crystals, our DFT code and VASP agreed within 0.05 eV on a centre and 1 point on a share nine times in ten, but another choice of orbitals often changes a share by 10 to 60% of itself, and typically moves a centre by 0.1 eV, or by 0.3 for an early metal's d and 0.7 for a metal's p."}, "notes": ["Our DFT code projects the states on free atoms' orbitals, made orthogonal by Löwdin's method, and our own script averages over energy, so counts and shares are approximate.", "A shell's centre is the mean energy of the middle 80% of its filled states, over all its element's atoms, and its marks are the means around their 10% and 90% points. Its count includes its share of the bonds, so a formally empty shell has one too.", "Energies are from the valence-band top, and states are counted down to −17 eV. A shell may have gaps between its marks, so its centre is a mean and needn't be a level. Weight in a distant band can pull a mark far out, and the centre too.", "The shares of the highest filled and the lowest empty state are means over any states that are degenerate with them. Those within 0.3 eV can differ, since a flatter band nearby can outweigh that state.", "The rest of the states lies in shells that aren't named, such as most elements' outer s, or in no orbital, as between the atoms. Most metals' empty p shells aren't projected on, so their neighbours' counts and shares take in part of that weight.", "The d shells of Y and Sc are wide enough to take in part of the neighbours' states, so their weight in the filled states can be too high.", "The remaining notes are on the crystal's structure and ground state.", "The gap in r²SCAN is typically 20 to 30% too narrow, by our tests."], "values": {"filled_shells": {"Y 4d": {"electrons_per_atom": 1.6, "centre_eV": null, "lower_mark_eV": null, "upper_mark_eV": -1.0}, "Sc 3d": {"electrons_per_atom": 1.6, "centre_eV": null, "lower_mark_eV": null, "upper_mark_eV": -0.9}, "Al 3p": {"electrons_per_atom": 1.7, "centre_eV": null, "lower_mark_eV": null, "upper_mark_eV": -2.3}, "S 3p": {"electrons_per_atom": 4.8, "centre_eV": -1.97, "lower_mark_eV": -3.9, "upper_mark_eV": -0.5}}, "shares_within_0.3_eV_of_the_valence_band_top_percent": {"S 3p": 92, "Y 4d": 3, "Sc 3d": 2, "Al 3p": 1, "the rest": 3}, "shares_within_0.3_eV_of_the_conduction_band_bottom_percent": {"Sc 3d": 49, "Y 4d": 23, "S 3p": 8, "Al 3p": 1, "the rest": 20}, "shares_of_the_highest_filled_state_percent": {"S 3p": 93, "Y 4d": 3, "Al 3p": 1, "the rest": 3}, "shares_of_the_lowest_empty_state_percent": {"Sc 3d": 47, "Y 4d": 20, "S 3p": 9, "the rest": 23}}, "structure": {"cell": {"a": 6.606, "c": 17.335}, "sites": [["Y", "3a", 0, 0, 0], ["Y", "3a", 0, 0, 0.5003], ["Sc", "3a", 0, 0, 0.205], ["Al", "3a", 0, 0, 0.7044], ["S", "9b", 0.0498, 0.3355, 0.7756], ["S", "9b", 0.0605, 0.705, 0.2804]], "relaxed_in": "r²SCAN", "starting_structure": "a calculated one from the Alexandria database"}, "ground_state": {"method": "r²SCAN", "program": "our DFT code", "energy_above_hull_meV_per_atom": 87, "magnetic_order": "none"}, "notes_on_the_results": {"notes": ["Part of Y 4d lies far down, among the s bands, which pull its lower mark down to −11.7 eV, and can pull its centre too, which comes out at −3.42 eV, so neither is given as a value.", "Part of Sc 3d lies far down, among the s bands, which pull its lower mark down to −8.6 eV, and can pull its centre too, which comes out at −2.49 eV, so neither is given as a value.", "Part of Al 3p lies far down, among the s bands, which pull its lower mark down to −12.0 eV, and can pull its centre too, which comes out at −6.78 eV, so neither is given as a value."]}, "run_times": {"this_property": ["Our DFT code, r²SCAN single point with density of states (10 atoms, 5×5×5 k-mesh, 10×10×10 k-mesh for the density of states): 19 s on 16 vCPUs (AMD EPYC)."]}}